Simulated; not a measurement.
{"formula": "EuCmZrVO6", "space_group": "Cm", "property": "magnetic ground state among collinear orders", "method": {"name": "r²SCAN+U (U = 1 eV on V)", "program": "dft", "known_error": "On oxides and halides with a U in our tests, it told rightly whether a magnet has a net moment or is an antiferromagnet in 158 of 184, missed measured ordered moments by 0.3 μB on average, and gave an order to 10 of 11 that really have none."}, "notes": ["The moments are spins alone, and a site's is that within a sphere whose radius is about 0.4 of its atom's shortest bond.", "The values with spin–orbit coupling rest on a further run, with no atom moved and the spins started along c. All the others leave it out.", "The polarisation is averaged over about 0.1 eV.", "Nearly all the compounds of Cm from which the hull is built are copies of like elements' compounds, so a missing competing phase is likelier than usual.", "r²SCAN can make the volume of a compound of divalent Eu 5% too small.", "With a U, an order of the d orbitals can distort a crystal far more than it really does."], "caution": "Some of these results are doubtful; see the notes after them.", "structure": {"cell": {"a": 9.774, "b": 5.624, "c": 5.646, "beta": 124.38}, "sites": [["Eu", "2a", 0, 0, 0], ["Cm", "2a", 0.4974, 0, 0.4586], ["Zr", "2a", 0.2481, 0, 0.7322], ["V", "2a", 0.7513, 0, 0.2347], ["O", "2a", 0.4985, 0, 0.8709], ["O", "2a", 0.9998, 0, 0.5776], ["O", "4b", 0.1916, 0.2612, 0.4294], ["O", "4b", 0.3075, 0.2457, 0.0566]], "relaxed_in": "r²SCAN+U (U = 1 eV on V)", "starting_structure": "a guess, made by putting other elements into another crystal's structure, with its cell estimated from like compounds, by learned potentials and a fit to DFT's volumes"}, "values": {"magnetic_order": "ferrimagnetic", "kind_of_order_is_decided_in_this_method": true, "net_moment_μB_per_formula_unit": 2.0, "magnetisation_T": 0.18, "site_moments_μB": {"Eu": 6.53, "Cm": -6.35, "V": 1.65}, "spin_polarisation_at_fermi_level_percent": 100, "whole_band_gap_of_the_insulating_spin_eV": 3.79, "with_spin_orbit": {"sizes_of_spin_moments_μB": {"Eu": 6.49, "Cm": 6.18, "V": 1.65}, "net_spin_moment_μB_per_formula_unit": 2.14}, "without_it_on_the_same_k_points": {"sizes_of_spin_moments_μB": {"Eu": 6.53, "Cm": 6.36, "V": 1.65}, "net_spin_moment_μB_per_formula_unit": 2.0}, "list_of_orders": [{"order": "the ground state's order (spins opposed in all of the Cm–V pairs at 3.36 Å, all at 3.44 Å, all at 3.62 Å and none of the bridged Cm–Cm pairs at 5.62 Å)", "energy_meV_per_magnetic_atom": 0}, {"order": "spins opposed in none of the Cm–V pairs at 3.36 Å, all at 3.44 Å, none at 3.62 Å and none of the bridged Cm–Cm pairs at 5.62 Å", "energy_meV_per_magnetic_atom": 4.3}, {"order": "spins opposed in none of the Cm–V pairs at 3.36 Å, all at 3.44 Å, all at 3.62 Å and none of the bridged Cm–Cm pairs at 5.62 Å", "energy_meV_per_magnetic_atom": 4.6}, {"order": "spins opposed in all of the Cm–V pairs at 3.36 Å, half at 3.44 Å, all at 3.62 Å and all of the bridged Cm–Cm pairs at 5.62 Å", "energy_meV_per_magnetic_atom": 15.8}, {"order": "Cm and V opposed to Eu", "energy_meV_per_magnetic_atom": 26}]}, "ground_state": {"method": "r²SCAN+U", "program": "dft", "energy_above_hull_meV_per_atom": 35}, "notes_on_the_results": {"notes": ["By their coarse meshes of k-points, the list's energies can be several meV off.", "The crystal's relaxation began in space group F-43m with 10 atoms in the primitive cell, and didn't keep that symmetry.", "Cm and V spins are opposed in all of the Cm–V pairs at 3.36 Å and in all at 3.44 Å. The pairs of Cm and V spins that O bridges at over 140° are Cm–O–Cm at 5.62 Å (154°), all parallel.", "This is the lowest state found from 24 collinear starts. The list's distances and energies, per Eu or Cm or V atom, are from rougher runs with fewer k-points, on the structure relaxed from parallel spins. Some spins of a parallel start turned over by themselves, so there is no relaxed parallel state to compare with. The list leaves out further states, from +10.7 up.", "The electrons with a U may settle in several states, and this is the lowest that a search found in this cell. The orbitals with a U have less symmetry than the starting structure, and the atoms were free to follow.", "It is a half-metal, with its gap in the minority spin. r²SCAN puts europium's filled 4f states too high, which often closes a gap, and then makes its magnetic order and spin polarisation unreliable. In that functional the crystal's electrons nearly fill whole bands, so the real one may well be a semiconductor.", "Spin–orbit coupling takes the ground state's density of states at the Fermi level from 0.21 to 0.43 per eV per atom."]}}